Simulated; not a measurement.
{"formula": "Yb2O2(CO3)", "space_group": "Cmcm", "property": "band gap", "method": {"name": "HSE06, without phonons or spin–orbit coupling", "program": "dft", "known_error": "We have no test on such magnets, and in our tests on 44 magnetic insulators of 3d metals HSE06 missed the measured gap by 0.7 eV on average."}, "notes": ["HSE06's band edges were sought on its k-mesh, at points where the ground state's bands lie at or near their edges, and where its own levels pointed to a narrower gap. So a place that symmetry doesn't fix is usually taken from those bands, and is only rough.", "Spin–orbit coupling, which is left out, splits a partly filled f shell, and may change this gap markedly.", "Coordinates of k are in the reciprocal axes of the conventional cell.", "The remaining notes are on the crystal's structure and ground state.", "r²SCAN binds trivalent Yb too weakly, by about 0.6 eV for each Yb atom beyond its usual error, and divalent YbCl₂ by 0.4, in our tests against measurement. It also puts Yb's filled 4f levels too high, which narrows the gap of a compound of divalent Yb or closes it.", "r²SCAN can choose the wrong magnetic order, or give one to a crystal that really has none."], "structure": {"cell": {"a": 3.725, "b": 6.731, "c": 14.812}, "sites": [["Yb", "8f", 0, 0.1666, 0.0928], ["C", "4c", 0, 0.4251, 0.25], ["O", "4c", 0, 0.2367, 0.25], ["O", "8f", 0, 0.1635, 0.5572], ["O", "8f", 0, 0.4864, 0.673]], "relaxed_in": "r²SCAN", "starting_structure": "a guess, made by putting other elements into another crystal's structure, and relaxing or resizing it with learned potentials"}, "values": {"band_gap_eV": 4.63, "gap_type": "indirect", "valence_top_at": "near k = (0.33, 1, 0)", "conduction_bottom_at": "Γ", "least_direct_gap_eV": 4.71, "least_direct_gap_at": "near k = (0.33, 1, 0)", "band_gap_with_spin_orbit_eV": null}, "ground_state": {"method": "r²SCAN", "program": "dft", "energy_above_hull_meV_per_atom": 0, "band_gap_eV": 0.73, "band_gap_with_spin_orbit_eV": 0.65, "magnetic_order": "antiferromagnetic"}, "notes_on_the_results": {"notes": ["HSE06 with spin–orbit coupling isn't set up here for magnets. The change that the coupling makes in r²SCAN would leave a gap of 4.54 eV, but what it does to this partly filled shell there needn't hold in HSE06."]}, "run_times": {"this_property": ["HSE06 single point with band energies (16 atoms, 54 k-points, bands at 5 k-points, spin-polarised): 11 min on 16 vCPUs (Intel Xeon)."]}}